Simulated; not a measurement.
{"property": "capture of carriers at a defect's level", "host": "monoclinic HfO₂", "formula": "HfO2", "space_group": "P2_1/c", "defect": "N on a site of O next to N on a site of O", "symbol": "N_O–N_O", "level": "(+3/+2)", "lies_on": "site 2 of O's 2 kinds (3 Hf at a mean 2.08 Å in the crystal) and site 2 of O's 2 kinds (3 Hf at a mean 2.08 Å in the crystal)", "method": "Every value is calculated by DFT, and not measured, in our plane-wave PAW DFT code. Each is under its method's name: the screened hybrid HSE06; DD-r²SCAN, which is r²SCAN with a share of 1/ε∞ = 0.22 of unscreened exact exchange; the middle-range hybrid HISS; or plain r²SCAN, whose gap is too narrow. The cell has 144 sites, on r²SCAN's lattice, with one mean-value k-point and smooth cutoffs centred on 510 eV (HSE06 and HISS) and 540 eV (DD-r²SCAN and r²SCAN). Each charge's start came from a search of many sites, shapes and spins in r²SCAN and HSE06, on an earlier build. HSE06 relaxed those starts. To find two states that a downhill path joins, one charge's structure is then given the other charge and relaxed. Each method relaxed both states at those spins, and followed each along the line through the minima, with closed shells kept unpolarised. Lower electronic states were searched for at both minima's structures, and not at the other points. The points take a looser SCF tolerance than the default, which moved a test's energy by under 0.2 meV. Where the carrier leaves its orbital on the defect, the difference of the two curves is extended as a straight line. Levels have Kumagai and Oba's correction (Phys. Rev. B 89, 195205), and count from that method's own band edges. The ions beyond the cell are added, as a second vibration that a point charge displaces, to the relaxation energies, Huang–Rhys factors, light, barriers and cross-sections. Cross-sections follow Alkauskas, Yan and Van de Walle (Phys. Rev. B 90, 075202), on each method's anharmonic curves. All take HSE06's electron–phonon coupling with the bands within 26 meV of the edge, uncorrected for the cell's charge, and a point charge's Sommerfeld factor at HSE06's harmonic mean mass. That analysis is by our own code. There is no spin–orbit coupling, dispersion term, vibrational entropy or narrowing of the gap by vibrations.", "lab_check": {"result": "This kind missed most of the marks that were set before it was compared with measurements. Only its levels passed. The figures are HSE06's, mostly for Si, Ge and GaN, and no gate oxide or silicon nitride was checked.", "levels": "Passed in HSE06 and DD-r²SCAN, and missed in the other two. 55 of 57 were found, and missed by 0.13 eV on average (10% of the gap), and by up to 0.67. DD-r²SCAN's missed by 0.13, HISS's by 0.18 and r²SCAN's by 0.28. Differences within a host missed by 0.14 eV, which is 90% of their mean size, though those over 0.2 eV had the right sign in 93% of pairs. The only three in oxides (Ga₂O₃ and ZnO) were all about 0.4 eV too shallow (34 to 71% of their depth). HSE06's gaps of GaN and AlN are 8% too narrow, and the other hybrids' 5 to 16% too wide. Oxides' gaps may be further off.", "relaxation_energies": "Missed. 20 were too large by 0.17 eV on average (53% of the measured mean), as an offset and not a factor, and the other hybrids' were larger still. In GaN about 0.07 eV of that comes from how the measured ones are defined. Changes within a host were good to 28%, and those over 0.1 eV had the right sign in 96% of pairs. Ten phonon energies were 37% too low, largely as they leave out the ions beyond the cell.", "light": "Missed. All 16 energies were too low, by 0.45 eV on average (17%; DD-r²SCAN's missed by 12% and HISS's by 11%) and by up to 1.3 in ZnO, though changes over 0.2 eV within a host all had the right sign. Ten widths in GaN were within 11% on average, but their order was unreliable.", "cross_sections": "Missed badly. 30 of 44 got a value. The 16 that release under three times their relaxation energy were off by a median factor of 10, and by up to 10⁵. The other 14 were off by a median factor of about 6,000, and by up to 10¹⁰ or more, nearly all too low, as were all 7 at attractive centres.", "barriers": "Missed. The cross-sections' own had a value for only 11, which missed by 0.02 eV on average, or as much as their size. Of the 16 classical barriers on the curves, 8 were under 0.1 eV, and the rest were 0.12 to 2.3 eV. So a high barrier or a small cross-section here doesn't show that the real capture is slow."}, "known_error": "A random sample, of 69 levels of 25 defects, was repeated in HSE06 in a cell about twice as large, at one k-point. In gaps over 2 eV the levels moved by 0.3% of the gap on average, the relaxation energies by 1.5% of their mean and the barriers by 5% of theirs. In narrower gaps those were 1.3%, 7% and 27%, the last mostly in a few cases. Cross-sections typically moved under twofold, but at worst by over 10⁵ (in Ge). By the later, fuller set of those repeats, about one in nine distances between the minima, and one in seven Huang–Rhys factors, moved by 10% or more. Searching 26 crossings in all coordinates changed their barriers by about 20% of their mean, and lowered 5 by over 0.1 eV. In a small cell, VASP's HSE06 repeated 172 sums of the two relaxation energies to 0.3% of their mean in the wider gaps, and to 0.5% in the narrower. In one more it ended in another electronic state, and was 55% higher. A barrier that rests on an extended curve is rough. Searching 61 defects again, with three times the random moves, found a lower state at 7 of their 183 stable charges (4%).", "definitions": "Q is the mass-weighted distance along the straight line from the higher charge's minimum (x = 0) to the lower's (x = 1). A charge's relaxation energy is its energy at the other's structure above its own minimum. Its phonon energy is from the cell's curvature along Q about that minimum, and its Huang–Rhys factor counts the phonons in its relaxation. A barrier on the curves is the least classical energy at which the two states meet, with the carrier at its band's edge. Tunnelling or a crossing off the line can make a real activation energy far lower, and a repulsive centre's field adds to it. Marcus's is (released − λ)²/4λ, for the mean relaxation energy λ, where the two are within twofold. A capture is inverted if it releases more than the final charge's relaxation energy. Light's energies are vertical ones, between the level and that band's edge. They're given where they lie in the gap and both charges keep the carrier on the defect, and don't show that it glows. A width is at half height, for a Gaussian. It takes one vibration along the line for all those in the cell, and so is narrower than they would give wherever soft and stiff ones both take part. A cross-section is for direct capture by many phonons alone, into one final structure, and is the coefficient over √(3kT/m), with the density-of-states mass. It leaves out capture through excited or hydrogen-like states, other vibrations, Auger capture and light, so a real one can be far larger. The carrier is taken to be in its band, though many oxides trap holes by themselves. A host's atom between the sites, with an empty site beside it, has sometimes just swung aside by about 1 Å, with its bonds whole. A small v is a vacancy.", "notes_with_values_in_HSE06_unless_they_name_another_method": ["In this host HSE06 traps a hole with no defect, about 0.11 eV from its band's edge. So a defect binds one only by as much as its level is deeper than that.", "Some of these results are doubtful; see the notes after them."], "band_gap_eV": {"HSE06": 5.72, "DD-r²SCAN": 6.58, "HISS": 6.58, "r²SCAN": 4.59}, "level_above_valence_band_eV": {"HSE06": 1.91, "DD-r²SCAN": 2.25, "HISS": 2.36, "r²SCAN": 1.18}, "distance_between_the_minima_u½Å": {"HSE06": 2.77, "DD-r²SCAN": 2.78, "HISS": 2.82, "r²SCAN": 2.65}, "longest_move_of_an_atom_Å": {"HSE06": 0.15, "DD-r²SCAN": 0.15, "HISS": 0.15, "r²SCAN": 0.14}, "part_of_each_relaxation_energy_from_ions_beyond_the_cell_eV": 0.28, "states": [{"charge": 3, "net_spin_μB": 1, "structure_in_HSE06": "One N lies 0.90 Å from a 3-fold site of O, with 1 N at 1.17 Å, 4 Hf at 2.36 to 3.03 Å and 6 O at 2.47 to 3.01 Å. One N lies between the sites, with 1 N at 1.17 Å, 2 Hf at 2.32 to 2.39 Å and 5 O at 2.47 to 2.89 Å. A 3-fold site of O is empty, 2.14 Å from the N and 1.04 Å from the N. Those two atoms are 1.17 Å apart.", "relaxation_energy_eV": {"HSE06": 1.31, "DD-r²SCAN": 1.37, "HISS": 1.46, "r²SCAN": 1.13}, "phonon_energy_meV": {"HSE06": 34, "DD-r²SCAN": 35, "HISS": 36, "r²SCAN": 33}, "Huang_Rhys_factor": {"HSE06": 33.0, "DD-r²SCAN": 34.0, "HISS": 36.0, "r²SCAN": 29.0}}, {"charge": 2, "net_spin_μB": 2, "structure_in_HSE06": "One N lies 0.77 Å from a 3-fold site of O, with 1 N at 1.26 Å, 3 Hf at 2.26 to 2.35 Å and 4 O at 2.59 to 2.65 Å. One N lies 0.95 Å from a 3-fold site of O, with 1 N at 1.26 Å, 2 Hf at 2.22 to 2.26 Å and 5 O at 2.63 to 2.86 Å. Those two atoms are 1.26 Å apart.", "relaxation_energy_eV": {"HSE06": 1.37, "DD-r²SCAN": 1.43, "HISS": 1.51, "r²SCAN": 1.24}, "phonon_energy_meV": {"HSE06": 35, "DD-r²SCAN": 36, "HISS": 36, "r²SCAN": 34}, "Huang_Rhys_factor": {"HSE06": 35.0, "DD-r²SCAN": 36.0, "HISS": 37.0, "r²SCAN": 32.0}}], "electron_capture": {"reaction": "N_O–N_O(+3) + e⁻ → N_O–N_O(+2)", "centre": "attractive", "energy_released_eV": {"HSE06": 3.81, "DD-r²SCAN": 4.33, "HISS": 4.21, "r²SCAN": 3.41}, "barrier_rests_on_an_extended_curve_in": "r²SCAN", "Marcus's_barrier_eV": {"HSE06": 1.14, "DD-r²SCAN": 1.53, "HISS": 1.25, "r²SCAN": 1.04}, "emitted_light_eV": {"HSE06": 2.44, "DD-r²SCAN": 2.9, "HISS": 2.7, "r²SCAN": 2.16}, "its_width_at_0_K_eV": {"HSE06": 0.58, "DD-r²SCAN": 0.59, "HISS": 0.61, "r²SCAN": 0.56}, "absorbed_light_that_frees_the_carrier_eV": {"HSE06": 5.12, "DD-r²SCAN": 5.7, "HISS": 5.68, "r²SCAN": 4.54}, "doubts_on_the_cross_section": "An attractive centre often captures much faster through its hydrogen-like states.", "direct_multiphonon_cross_section_at_300_K_cm²": {"HSE06": 2.8e-24, "DD-r²SCAN": "under 1e-24", "HISS": "under 1e-24", "r²SCAN": 1.4e-22}, "in_HSE06": {"coupling_eV_per_u½Å": 0.027, "coupling_taken_at": "N_O–N_O(+2)", "Sommerfeld_factor_at_300_K": 31.0, "coefficient_at_300_K_cm³_per_s": 2.7e-17, "cross_section_cm²": {"150 K": "under 1e-24", "450 K": 1.1e-22}, "its_activation_energy_near_300_K_eV": 0.2}}, "hole_capture": {"reaction": "N_O–N_O(+2) + h⁺ → N_O–N_O(+3)", "centre": "repulsive", "energy_released_eV": {"HSE06": 1.91, "DD-r²SCAN": 2.25, "HISS": 2.36, "r²SCAN": 1.18}, "barrier_rests_on_an_extended_curve_in": "r²SCAN", "barrier_on_the_curves_eV": {"HSE06": 0.08, "r²SCAN": 0.0}, "Marcus's_barrier_eV": {"HSE06": 0.06, "DD-r²SCAN": 0.13, "HISS": 0.13, "r²SCAN": 0.0}, "emitted_light_eV": {"HSE06": 0.6, "DD-r²SCAN": 0.88, "HISS": 0.9}, "its_width_at_0_K_eV": {"DD-r²SCAN": 0.56, "HISS": 0.58}, "absorbed_light_that_frees_the_carrier_eV": {"HSE06": 3.28, "DD-r²SCAN": 3.68, "HISS": 3.88, "r²SCAN": 2.42}, "doubts_on_the_cross_section": "A point charge overstates the repulsion of so heavy or weakly screened a carrier.", "direct_multiphonon_cross_section_at_300_K_cm²": {"HSE06": 1.4e-20, "DD-r²SCAN": 1.8e-21, "HISS": 1.9e-21, "r²SCAN": 1e-19}, "its_range_among_the_hybrids_in_decades": 0.9, "in_HSE06": {"coupling_eV_per_u½Å": 0.024, "coupling_taken_at": "N_O–N_O(+3)", "Sommerfeld_factor_at_300_K": 6.9e-06, "coefficient_at_300_K_cm³_per_s": 9.4e-14, "cross_section_cm²": {"150 K": 2.4e-22, "450 K": 1.1e-19}, "its_activation_energy_near_300_K_eV": 0.14}}, "agreement_between_methods": {"the_level_lies": {"in the gap's lower half": "HSE06, DD-r²SCAN, HISS and r²SCAN"}, "the_lower_barrier_on_the_curves_is": {"the hole's": "HSE06, DD-r²SCAN, HISS and r²SCAN"}, "the_electron's_capture_is": {"inverted": "HSE06, DD-r²SCAN, HISS and r²SCAN"}, "the_hole's_capture_is": {"inverted": "HSE06, DD-r²SCAN, HISS and r²SCAN"}, "range_of_λ_among_the_hybrids_as_percent_of_its_mean": 10}, "atoms_in_HSE06": {"orbital_that_takes_the_carrier": "By Löwdin's projections at x = 0.5 and one k-point, which can make like atoms differ, it has 36% on N2 (mostly p), 30% on N1 (mostly p) and 8% on Hf3 (mostly d), and 1% on the half of the atoms that is furthest from the defect.", "bonds_and_near_distances_that_change_most_Å_from_+3_to_+2": ["Hf3–N2 2.391 → 2.217", "Hf3–N1 2.505 → 2.350", "Hf4–N1 2.364 → 2.262", "Hf5–N1 2.424 → 2.323", "Hf6–O5 2.180 → 2.085", "N1–N2 1.172 → 1.258"], "columns": "atom | place at x = 0, in Å from the defect's middle | move to x = 1, in Å | moments at x = 0 and 1, in μB | Bader charges likewise", "nearest_atoms": ["N1 | -0.01 -0.21 1.08 | -0.08 -0.12 0.02 | 0.37 0.66 | -0.43 -0.72", "N2 | 0.00 0.19 -0.03 | 0.01 -0.13 -0.07 | 0.38 0.76 | -0.39 -0.65", "Hf1 | -0.77 0.76 -3.06 | -0.01 -0.01 0.01 | 0.00 0.01 | 2.76 2.76", "Hf2 | 1.97 1.19 -0.75 | -0.09 -0.02 0.04 | 0.05 0.07 | 2.73 2.74", "O1 | -2.08 -0.47 -1.92 | -0.03 0.00 -0.02 | 0.01 0.01 | -1.42 -1.42", "Hf3 | -1.35 -1.75 -0.37 | 0.05 0.05 0.01 | 0.04 0.14 | 2.70 2.69", "Hf4 | -1.73 0.78 2.37 | 0.07 -0.02 -0.05 | 0.04 0.07 | 2.75 2.76", "Hf5 | 1.47 -1.96 1.85 | -0.06 0.01 -0.04 | 0.04 0.08 | 2.74 2.74", "O2 | 0.98 1.68 -2.55 | -0.02 -0.01 0.00 | 0.00 0.00 | -1.37 -1.37", "O3 | 0.60 2.58 -0.06 | 0.01 0.07 -0.01 | 0.00 0.02 | -1.32 -1.34", "O4 | 0.07 1.76 2.56 | 0.00 0.07 0.04 | 0.00 0.02 | -1.33 -1.35", "O5 | 0.50 -2.46 -0.03 | 0.02 -0.12 -0.02 | 0.00 0.03 | -1.36 -1.36", "O6 | 2.50 -0.36 0.62 | 0.00 -0.01 0.01 | 0.01 0.01 | -1.39 -1.39", "O7 | -2.62 -0.43 0.72 | -0.05 0.01 -0.03 | 0.01 0.02 | -1.41 -1.41", "Hf6 | 1.73 -4.08 -0.80 | 0.01 -0.01 0.00 | 0.00 0.00 | 2.79 2.78"]}, "curves_in_HSE06": {"columns": "x | Q in u½Å | the cell's energy in eV above its own minimum, of N_O–N_O(+3) | of N_O–N_O(+2). Brackets mark a point that the curve leaves out, as one charge's electrons are changing their state there or before it, and a dash one that wasn't obtained.", "points": ["-1.52 | -4.22 | 2.597 | (5.973)", "-1.12 | -3.11 | 1.401 | 4.577", "-0.74 | -2.05 | 0.603 | 3.175", "-0.36 | -1.00 | 0.144 | 1.993", "0.00 | 0.00 | 0.000 | 1.089", "0.25 | 0.69 | 0.067 | 0.618", "0.50 | 1.39 | 0.264 | 0.276", "0.75 | 2.08 | 0.586 | 0.070", "1.00 | 2.77 | 1.023 | 0.000", "1.36 | 3.76 | 1.827 | 0.142", "1.73 | 4.80 | (2.826) | 0.602", "2.11 | 5.86 | – | 1.400", "2.52 | 6.97 | – | 2.596"]}, "host_crystal": {"primitive_cell_Å": ["5.1136 0.0000 -0.0068", "0.0000 5.1816 0.0000", "-0.8647 0.0000 5.2237"], "supercell_matrix": [[-1, 2, -1], [1, 2, 1], [2, -1, -1]], "nearest_image_Å": 12.4, "means_over_directions_in_r²SCAN": {"optical_permittivity": 4.55, "static_permittivity": 17.6, "mean_longitudinal_optical_phonon_meV": 83}, "masses_of_one_band_and_valley_in_HSE06": {"electron": {"density_of_states": 1.6, "harmonic_mean": 1.3}, "hole": {"density_of_states": 3.1, "harmonic_mean": 2.7}}}, "notes_on_the_results": {"notes_with_values_in_HSE06_unless_they_name_another_method": ["This N_O–N_O(+3) lies 0.18 eV above the lowest that was found at that charge, and so is metastable. The level between the two charges' lowest states is at 2.09 eV from the valence band's edge.", "In N_O–N_O(+3), N has left its site.", "In the search for starts N_O–N_O(+2) had another spin within 0.1 eV, so its spin is undecided."]}, "run_times": ["HSE06 relaxation and search for lower electronic states in our DFT code, 4 runs (144 atoms): 37 to 44 s each on one H100.", "HSE06 in our DFT code: both charges' relaxations, the points of both curves, and the searches for lower electronic states (144 atoms): 298 s on one H100.", "HSE06 relaxation of the perfect supercell, and band edges in the primitive cell, in our DFT code (144 atoms): 19 s on one H200.", "HSE06 electron–phonon couplings with the band edges in our DFT code (144 atoms): 210 s on one H100.", "DD-r²SCAN in our DFT code: both charges' relaxations, the points of both curves, and the searches for lower electronic states (144 atoms): 369 s on one H100.", "DD-r²SCAN relaxation of the perfect supercell, and band edges in the primitive cell, in our DFT code (144 atoms): 17 s on one H200.", "HISS in our DFT code: both charges' relaxations, the points of both curves, and the searches for lower electronic states (144 atoms): 401 s on one H100.", "HISS relaxation of the perfect supercell, and band edges in the primitive cell, in our DFT code (144 atoms): 49 s on one H200.", "r²SCAN in our DFT code: both charges' relaxations, the points of both curves, and the searches for lower electronic states (144 atoms): 1,487 s on 32 vCPUs (Intel Xeon 6975P-C).", "r²SCAN relaxation of the perfect supercell, and band edges in the primitive cell, in our DFT code (144 atoms): 20 s on 32 vCPUs (AMD EPYC)."]}